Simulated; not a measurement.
{"formula": "FeNiRuAl", "space_group": "F-43m", "property": "magnetic ground state among collinear orders", "method": {"name": "r²SCAN", "program": "dft", "known_error": "On metals of V to Ni other than oxides and halides in our tests, it told rightly whether a magnet has a net moment or is an antiferromagnet in 82 of 96, made strong magnets' net moments 14% too large on average, and gave moments to 13 of 22 that have no magnetic order. Its competing phases and elements may have used any of our builds. Put on one zero, their energies agreed within 0.13 meV per atom in nine of ten, but about one magnetic run in fifty ended in another state."}, "notes": ["The moments are spins alone, and a site's is that within a sphere whose radius is about 0.4 of its atom's shortest bond.", "Moments that are too large can reverse the polarisation's sign, as they do in iron.", "r²SCAN puts the magnetic metals Cr, Fe and Co too low in energy beside many of their compounds, so one that has been made can seem unstable, most of all where that element is among its competing phases.", "In our tests r²SCAN made most magnetic metals' net moments too large, a few by over half. A weak moment can be several times too large, and even a large one may not be real."], "caution": "Some of these results are doubtful; see the notes after them.", "structure": {"cell": {"a": 5.852}, "sites": [["Fe", "4a", 0, 0, 0], ["Ni", "4c", 0.25, 0.25, 0.25], ["Ru", "4d", 0.75, 0.75, 0.75], ["Al", "4b", 0.5, 0.5, 0.5]], "relaxed_in": "r²SCAN", "starting_structure": "a calculated one from the Open Quantum Materials Database"}, "values": {"magnetic_order": "ferromagnetic", "kind_of_order_is_decided_in_this_method": true, "net_moment_μB_per_formula_unit": 4.57, "magnetisation_T": 1.06, "site_moments_μB": {"Fe": 3.22, "Ni": 0.71, "Ru": 0.78}, "spin_polarisation_at_fermi_level_percent": -44, "list_of_orders": [{"order": "parallel spins", "energy_meV_per_magnetic_atom": 0}, {"order": "spins opposed in 1/3 of the Fe–Fe pairs at 4.14 Å and 1/3 at 5.85 Å", "energy_meV_per_magnetic_atom": 64}, {"order": "spins opposed in 2/3 of the Fe–Fe pairs at 4.14 Å and none at 5.85 Å", "energy_meV_per_magnetic_atom": 67}, {"order": "spins opposed in 2/3 of the Fe–Fe pairs at 4.14 Å and 1/3 at 5.85 Å", "energy_meV_per_magnetic_atom": 82}]}, "ground_state": {"method": "r²SCAN", "program": "dft", "energy_above_hull_meV_per_atom": 24}, "notes_on_the_results": {"notes": ["By their coarse meshes of k-points, the list's energies can be several meV off.", "The polarisation is averaged over about 0.1 eV, and is negative since it favours the minority spin.", "This is the lowest state found from seven collinear starts. The list's distances and energies, per Fe or Ni atom, are from rougher runs with fewer k-points, on the structure relaxed from parallel spins. With the two compared states relaxed and with the full k-points, the best other state of short period (spins opposed in 2/3 of the pairs at 4.14 Å and none at 5.85 Å) lies 67 meV per Fe or Ni atom higher. An order that turns over less often, as with two layers up and two down, or unevenly, as with one spin in four, lies closer to parallel spins, at +64 meV per Fe or Ni atom in the rougher runs, but isn't counted as the best other state. The list leaves out further states, from +97 up.", "It isn't a half-metal: the minority spin has a gap of 0.47 eV, but the Fermi level lies 0.12 eV above it.", "The ground state leaves out spin–orbit coupling, which is strong on Ru, and can change or remove the moments, and with them the order and any gap."]}}